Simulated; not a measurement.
{"formula": "Y8Si3Te4S", "space_group": "R-3m", "property": "relaxed structure and formation energy", "method": {"name": "r²SCAN+rVV10", "program": "dft"}, "notes": ["A learned potential took the relaxation's first steps, and DFT finished it. No distortion of lower symmetry was looked for, except any that an order of spins or orbitals brings, so the crystal may be unstable against one.", "The values with spin–orbit coupling rest on a further run, with no atom moved. All the others leave it out.", "The hull is built from a list of measured and predicted phases of these elements, in the same method. Most of those were relaxed by a learned potential and then loosely by DFT, which in a few left the potential's cell as it was.", "In our tests the cohesive energies of 22 transition metals missed by 0.4 eV per atom on average, and a compound carries its elements' errors in proportion.", "The states at the Fermi level are averaged over about 0.1 eV.", "A label such as Y1 counts that element's sites, in the structure's order.", "Our list of phases has no other structure of this formula, so none was compared."], "structure": {"cell": {"a": 8.355, "c": 21.124}, "sites": [["Y", "6c", 0, 0, 0.24], ["Y", "18h", 0.1646, 0.8354, 0.0944], ["Si", "9d", 0.5, 0, 0.5], ["Te", "3a", 0, 0, 0], ["Te", "9e", 0.5, 0, 0], ["S", "3b", 0, 0, 0.5]], "relaxed_in": "r²SCAN+rVV10", "before_relaxation": {"source": "a calculated one from the Alexandria database", "space_group": "R-3m", "cell": {"a": 8.384, "c": 21.211}, "sites": [["Y", "6c", 0, 0, 0.2399], ["Y", "18h", 0.1646, 0.8354, 0.0945], ["Si", "9d", 0.5, 0, 0.5], ["Te", "3a", 0, 0, 0], ["Te", "9e", 0.5, 0, 0], ["S", "3b", 0, 0, 0.5]]}}, "values": {"formation_energy_eV_per_atom": -1.506, "energy_above_hull_meV_per_atom": 5, "cohesive_energy_eV_per_atom": 5.4, "band_gap_eV": 0.0, "states_at_fermi_level_per_eV_per_atom": 0.28, "unenhanced_sommerfeld_coefficient_mJ_per_K2_per_mol_of_atoms": 0.65, "density_g_per_cm3": 5.22, "volume_Å3_per_atom": 26.6, "magnetic_order": "none", "formation_energy_with_spin_orbit_eV_per_atom": -1.502, "band_gap_with_spin_orbit_eV": 0.0, "states_at_fermi_level_with_spin_orbit_per_eV_per_atom": 0.28, "dimensions_of_bonding": 3, "is_polar": false, "nearest_neighbours_Å": {"Y–Si": 2.84, "Y–S": 2.88, "Y–Te": 3.11}, "neighbours": {"Y1": "3 Si at 2.87 Å and 3 Te at 3.12 Å", "Y2": "2 Si at 2.84 Å, 1 S at 2.88 Å and 3 Te (1 at 3.11 and 2 at 3.14 Å)", "Si": "6 Y (4 at 2.84 and 2 at 2.87 Å) [octahedron, angles 86 to 94°]", "Te1": "6 Y at 3.11 Å [TeY₆ octahedron, angles 83 to 97°]", "Te2": "6 Y (2 at 3.12 and 4 at 3.14 Å) [TeY₆ octahedron, angles 84 to 96°]", "S": "6 Y at 2.88 Å [SY₆ octahedron, angles 85 to 95°]"}, "shortest_distances_of_other_pairs_Å": {"Y–Y": 3.89}, "lowest_mixture_of_other_formulas": [{"formula": "Y3SiTe2", "space_group": "Fddd", "share_of_atoms": 0.75, "formation_energy_eV_per_atom": -1.46, "structure_is_by_analogy": true}, {"formula": "Y3SiS2", "space_group": "Immm", "share_of_atoms": 0.188, "formation_energy_eV_per_atom": -1.909, "structure_is_from": "the Materials Project"}, {"formula": "YSi", "space_group": "Cmcm", "share_of_atoms": 0.062, "formation_energy_eV_per_atom": -0.925, "structure_is_from": "the Materials Project"}], "energy_above_that_mixture_meV_per_atom": 5}, "notes_on_the_results": {"notes": ["Through its 3 Te, Y1 shares edges with 3 Y, and corners with 9 Y (Y–Te–Y 84 to 180°). Through its 3 Te and 1 S, Y2 shares edges with 5 Y, and corners with 10 Y (Y–S/Te–Y 83 to 180°). That count leaves out Si.", "The formation energy is relative to hcp Y (ferromagnetic in r²SCAN+rVV10, unlike the real metal; the moments lower that metal by about 40 meV per Y atom), diamond Si, trigonal Te and orthorhombic S₈.", "The relaxed crystal is itself among the listed phases, one from Alexandria.", "No lower state came from starting with parallel spins."], "on_the_method": {"known_error": "On compounds with a large volume per atom in our tests, it missed measured formation enthalpies by 0.06 eV per atom and volumes by 1.7% on average. Its competing phases and elements may have used any of our builds. Put on one zero, their energies agreed within 0.13 meV per atom in nine of ten, but about one magnetic run in fifty ended in another state."}}, "run_times": {"relaxation_and_ground_state": ["The learned potential PET-MAD, first guess at the structure, which DFT may not use (16 atoms): 10 s on 4 vCPUs (AMD EPYC).", "r²SCAN+rVV10 single point, 2 runs (16 atoms): 14 s (108 k-points, light settings) and 18 s (3×3×3 k-mesh, spin-polarised) on 4 vCPUs (AMD EPYC).", "r²SCAN+rVV10 single point, 3 runs (16 atoms): from 9 s (108 k-points, spin-polarised, light settings) to 20 s (8×8×8 k-mesh) on 16 vCPUs (AMD EPYC), summing to 39 s.", "r²SCAN+rVV10 relaxation (16 atoms, 108 k-points, 5 steps): 11 s on 16 vCPUs (AMD EPYC).", "r²SCAN+rVV10 single point with band energies (16 atoms, 5×5×5 k-mesh, bands at 65 k-points): 14 s on 16 vCPUs (AMD EPYC).", "r²SCAN+rVV10 single point with density of states (16 atoms, 4×4×4 k-mesh, 8×8×8 k-mesh for the density of states): 14 s on 16 vCPUs (AMD EPYC).", "r²SCAN+rVV10+SOC single point with density of states (16 atoms, 4×4×4 k-mesh, 8×8×8 k-mesh for the density of states): 41 s on 16 vCPUs (AMD EPYC).", "Together these used 35 vCPU-minutes."]}}